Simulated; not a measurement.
{"material": "amorphous B₇₀N₃₀ at 2.633 g/cm³", "nominal_atomic_percent": {"B": 70.0, "N": 30.0}, "how_its_cells_were_made": "Learned potentials (NEPs) cooled 6 melts of about 100 atoms (starting temperature 4000 K) at 8.7 to 8.8 K/ps, at the stated density. Of several coolings of each, the amorphous one of lowest energy was annealed by the learned potential PET-MAD. The amorphous ones were 3 from NEP89. VASP, in r²SCAN+rVV10 without spin, then relaxed each glass's atoms at 0 K. Springs hindered gas molecules from forming while it was hot. The density is an input. So fast a quench leaves far more dangling bonds than a real film has, and the composition may really crystallise or unmix.", "cell": "Number 2 of 3. One cell's values scatter about the glass's.", "atoms_in_the_cell": {"B": 70, "N": 30}, "structure": {"method": "A learned potential's quench, last relaxed in r²SCAN+rVV10 by our DFT code.", "cubic_cell_side_angstrom": 9.054, "positions_angstrom": {"B": [[1.68, 4.72, 1.31], [6.76, 6.3, 8.62], [8.65, 3.47, 2.33], [0.99, 8.63, 0.29], [8.49, 3.55, 9.0], [3.07, 6.93, 1.1], [7.84, 4.99, 8.2], [4.13, 0.0, 2.8], [1.66, 4.47, 3.52], [6.87, 1.55, 6.84], [7.87, 4.37, 6.54], [4.28, 1.63, 2.92], [2.91, 7.52, 5.64], [2.14, 8.22, 1.64], [5.56, 6.38, 0.75], [8.77, 5.93, 2.4], [8.08, 4.67, 4.08], [8.67, 1.96, 6.86], [2.99, 2.62, 2.48], [8.55, 1.75, 8.49], [2.07, 6.79, 2.95], [5.01, 5.73, 5.79], [7.85, 5.7, 5.41], [5.72, 2.84, 2.86], [8.42, 6.85, 8.11], [1.62, 5.81, 5.49], [5.6, 0.87, 7.8], [6.73, 4.31, 5.28], [5.72, 0.44, 2.16], [7.94, 0.79, 5.63], [3.98, 8.81, 5.4], [2.09, 1.59, 8.35], [4.35, 4.99, 7.33], [8.1, 0.93, 3.14], [4.61, 1.64, 9.0], [8.73, 5.77, 6.85], [7.44, 1.93, 0.72], [5.18, 3.73, 0.27], [5.99, 2.77, 5.68], [5.86, 2.5, 1.14], [5.89, 7.05, 6.87], [3.98, 1.24, 4.61], [1.72, 6.49, 8.06], [0.72, 2.02, 1.37], [0.21, 2.68, 4.78], [6.8, 2.58, 4.24], [6.32, 5.3, 2.7], [4.01, 4.91, 2.32], [7.15, 7.73, 2.5], [1.18, 3.89, 6.99], [4.11, 7.58, 7.87], [7.8, 7.28, 6.35], [4.67, 7.33, 3.15], [3.82, 5.57, 8.85], [4.25, 2.69, 5.59], [5.09, 4.3, 4.75], [0.64, 8.14, 2.33], [1.12, 1.18, 6.26], [3.07, 8.78, 6.85], [5.98, 0.86, 0.54], [4.6, 7.2, 4.94], [7.19, 0.51, 8.44], [4.9, 8.69, 6.87], [5.16, 2.46, 7.15], [7.11, 7.83, 7.89], [3.46, 3.36, 7.04], [2.98, 0.86, 1.68], [0.41, 8.17, 4.67], [1.4, 1.12, 3.65], [3.59, 4.4, 5.6]], "N": [[4.68, 4.94, 0.91], [0.79, 1.14, 0.13], [4.3, 7.11, 0.2], [1.82, 1.74, 2.39], [0.65, 7.47, 8.55], [6.93, 0.01, 2.88], [8.49, 7.28, 2.23], [3.24, 1.43, 0.29], [2.15, 3.1, 7.68], [1.43, 1.7, 4.93], [1.2, 5.48, 6.9], [0.54, 3.62, 1.08], [2.35, 5.72, 0.27], [8.03, 1.72, 4.43], [3.52, 6.4, 2.58], [7.73, 4.87, 2.52], [2.09, 0.68, 7.16], [1.16, 5.63, 2.57], [1.58, 7.16, 4.74], [0.45, 0.03, 3.44], [2.32, 4.78, 4.83], [8.35, 1.95, 2.0], [4.96, 3.74, 7.88], [0.29, 3.71, 3.7], [8.4, 8.42, 5.54], [5.21, 4.37, 3.19], [2.85, 7.23, 7.21], [2.75, 4.02, 2.32], [5.99, 6.74, 2.38], [9.01, 3.32, 6.23]]}}, "density": {"method": "It's an input.", "g_per_cm3": 2.63}, "pressure": {"method": "The static pressure at that density, in r²SCAN+rVV10 by our DFT code.", "known_error": "It was within 1.5 GPa of VASP's in 19 films. It depends on the quench, and isn't a prediction of a deposited film's stress.", "gpa": -3.2}, "thermal_conductivity": {"method": "Calculated by the harmonic theory of Allen and Feldman, in r²SCAN+rVV10 without spin, by our plane-wave PAW DFT code. That relaxed the cell's atoms again at its volume, to 0.003 eV/Å, and found its force constants by perturbation theory, at 500 eV and the k-point (¼, ¼, ¼). They were interpolated to 4×4×4 wavevectors, with the long-ranged forces of the Born charges. A mode's diffusivity sums its couplings to the others by the heat flux, and we gave that sum's delta function a Gaussian's standard deviation of 2.3 meV, which is four spacings of the lower half of the modes. The modes have Bose–Einstein statistics, and the structure is frozen at every temperature. Anharmonicity, the long free paths of sound waves, any electrons' heat and a film's interfaces are left out.", "known_error": "It failed its check, and can read far too low. For 17 films of silicon nitride, silicon and carbon at room temperature, it gave a median 0.7 of the measured value, and 0.4 to 1.0 for eight in ten. It told them apart no better than one constant does. Hydrogenated silicon came out at a third of the measured value, and a bulk diamond-like carbon at under a tenth. Three carbon films read 0.8 to 1.5 at room temperature, and 0.4 to 0.9 at 100 K.", "cautions": ["Some of these results are doubtful; see the notes after them."], "at_300_k_w_per_m_k": 1.78, "along_x_y_and_z_at_300_k_w_per_m_k": [1.79, 1.82, 1.73], "by_temperature_w_per_m_k": {"100 K": 0.461, "150 K": 0.849, "200 K": 1.22, "250 K": 1.53, "300 K": 1.78, "400 K": 2.13, "500 K": 2.35, "600 K": 2.5}, "notes_on_the_results": {"cautions": ["In this cell, halving or doubling the Gaussian changes the value at 100 K by 30%."]}}, "dielectric_response": {"method": "Perturbation theory in r²SCAN+rVV10 by our DFT code, on a shifted 2×2×2 mesh, with the ions' part from the harmonic modes at Γ. One soft mode can dominate that part in a cell.", "known_error": "These weren't checked against measurements, and defect levels in a quenched cell's gap can inflate them. In 16 cells the electronic constant was a median 7% above that of a method in VASP, and the static one 11%.", "electronic_dielectric_constant": 10.5, "static_dielectric_constant": 16.3, "mean_born_charges_e": {"B": 1.04, "N": -2.43}}, "notes_on_the_results": {"remarks": ["3 of the 6 melts ended with crystallites or stacked layers, and are left out."]}, "run_times": ["r²SCAN+rVV10 relaxation, perturbation theory with a field and Allen–Feldman sums in our DFT code (100 atoms): 374 s on 16 vCPUs (AMD EPYC)."]}